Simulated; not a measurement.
{"molecule": "Zr(NH2)(NMe2)", "what": "How amido(dimethylamido)zirconium ionises, takes up an electron and breaks into ions, in the gas", "formula": "C2H8N2Zr", "ligands": {"NH2": "amido", "NMe2": "dimethylamido"}, "about": "Each species is calculated as one molecule in vacuum, in its lowest form found. Molecules are chosen to fill series, and some have never been made.", "series": ["The ions of M(NH2)(NMe2), in the gas", "The ions of Zr(NMe2)X, in the gas", "The ions of Zr(NH2)X, in the gas", "The ions of Zr(NH2)ₙ(NMe2), in the gas", "The ions of Zr(NH2)₂₋ₙ(NMe2)ₙ, in the gas", "The ions of Zr(NH2)(NMe2)ₙ, in the gas", "Ions by the loss of NH2 from M(NH2)(NMe2), in the gas", "Ions by the loss of X from Zr(NMe2)X, in the gas", "Ions by the loss of NH2 from Zr(NH2)X, in the gas", "Ions by the loss of NH2 from Zr(NH2)ₙ(NMe2), in the gas", "Ions by the loss of NH2 from Zr(NH2)(NMe2)ₙ, in the gas", "Ions by the loss of NMe2 from M(NH2)(NMe2), in the gas", "Ions by the loss of NMe2 from Zr(NMe2)X, in the gas", "Ions by the loss of X from Zr(NH2)X, in the gas", "Ions by the loss of NMe2 from Zr(NH2)ₙ(NMe2), in the gas"], "method": {"program": "PySCF 2.15.1, with density fitting. Our own code converges most of its orbitals, by direct minimisation, moves the atoms, and does some of its sums in a faster order.", "structures": "Relaxed in ωB97X-D3(BJ) and def2-TZVP (def2-SVP on C and H past 12 atoms), with core potentials beyond Kr, and with diffuse s and p functions for an anion. Differences of its forces gave the harmonic vibrations. Hirshfeld's charges and spins rest on spherical, spin-restricted Hartree–Fock atoms in their ground configurations, with fractional fillings.", "search": "A neutral's shapes, conformers and spins were searched with the learned potential OrbMol-v2, and then with DFT. Each ion was relaxed in its likely spins, first in def2-SVP, from the neutral's structure, from forms that the potential proposed and, with up to 8 atoms, from stretched and bent ones. NMe2⁺ also started with a hydrogen moved on to the radical's N, O or S. An ion is given in the lowest form that any start reached, even if its bonds changed. Other isomers weren't searched for, and may lie lower.", "energies": "Differences of single points on those structures, with all electrons and scalar relativity (X2C), in x2c-TZVPPall with diffuse s, p and d functions (on H, x2c-TZVPall with a diffuse s). Each electronic state is the lowest found in ωB97X-D3(BJ), and the other methods start from it. Open shells are unrestricted, and so is a singlet where that was found to lower it. The main method is ωB97M-V, whose VV10 term is added after convergence, and B2GP-PLYP is a double hybrid. Each species has the spin that is lowest in ωB97M-V, unless all three other functionals put another lower. PBE0, and r²SCAN more so, tend to spread a hole or an extra electron too widely, which makes such ions too stable. An anion counts only if it holds its electron, in ωB97M-V and at its own structure, since the energy of one that doesn't depends on the basis.", "CCSD(T)": "On BHandHLYP's determinant of the same state, in x2c-QZVPPall with diffuse s to f functions (on H, x2c-TZVPPall with diffuse s and p). The empty orbitals are cut to the natural ones with fillings over about 10⁻⁴, and MP2 adds the rest. The valence is correlated, with the outer core of groups 1 to 12 and the filled d shell of groups 13 and 14. It isn't extrapolated to a complete basis.", "shared_terms": "Every method's value includes the same spin–orbit shift, from two-component X2C with Boettger's screening, in a split-valence basis, with 30% exact and 70% non-collinear Slater exchange, whose spin part is scaled where a transition metal's spin would otherwise change. In tests that scaling itself lowered a state by up to 0.14 eV (2% of an ionisation energy), and which states had it isn't recorded. The shift can also miss much of a degenerate level's lowering, which matters most in small radicals of heavy metals. Adiabatic values and thresholds are for 0 K, with the same unscaled zero-point energies. Vertical ones have none. An affinity is positive where the anion lies below the neutral.", "neutrals_whose_search_was_refined_in_PBE0-D3(BJ)_in_dft": ["Zr(NMe2)", "NH2", "NMe2"]}, "checks_against_measurements": ["On 24 measured vertical ionisation energies of transition metals' compounds (d⁰ and d¹⁰ halides and oxides, metallocenes and two carbonyls), ωB97M-V is off by a mean of 0.22 eV (2.3%), which passes the limit of 5% that was set beforehand, as do its trends. It had no case like this one, so this counts as unchecked.", "On 23 measured adiabatic ionisation energies of transition metals' compounds (small oxides, carbonyls, Cp compounds and three monofluorides), ωB97M-V is off by a mean of 0.22 eV (2.9%), which passes the limit of 5% that was set beforehand, as do its trends. It had no case like this one, so this counts as unchecked.", "On 36 measured adiabatic electron affinities of transition metals' compounds (mostly oxides and carbonyls, with only two halides), ωB97M-V is off by a mean of 0.20 eV (9.8%), which passes the limit of 12% that was set beforehand, as do its trends. It had no case like this one, so this counts as unchecked.", "On 14 measured vertical detachment energies (two thirds of them of metal halides' closed-shell anions), ωB97M-V is off by a mean of 0.13 eV (2.7%), but that is too few to judge. It gave no value for 1 more. Its mean signed error is -2.0%, and its largest is 0.22 eV. Its differences between related molecules are 17% off, and 5 of the 5 that are clearly not zero have the right sign. The other methods' mean errors are PBE0-D3(BJ) 11.1% on 14, r²SCAN-D4 15.0% on 14, B2GP-PLYP-D3(BJ) 5.4% on 14, CCSD(T) 1.2% on 14.", "On 16 measured thresholds of dissociative ionisation (of halomethanes, three hydrides and three carbonyls), ωB97M-V is off by a mean of 0.25 eV (2.1%), which passes the limit of 3% that was set beforehand, as do its trends. It had no case like this one, so this counts as unchecked.", "Vertical affinities and the other thresholds have no check of their own."], "check_of_the_search": "120 of these molecules, of up to 25 atoms, were drawn at random and calculated again from other starts, with twice the search. Of 63 main-group ones, 59 kept their ionisation energies and adiabatic affinity within 0.05 eV (about 0.5% of an ionisation energy), and in 1 a value changed by over 0.2 eV or only one search found the ion. Of 57 with a transition metal, 54 kept their ionisation energies and adiabatic affinity within 0.05 eV (about 0.5% of an ionisation energy), and in none a value changed by over 0.2 eV or only one search found the ion.", "check_in_a_second_code": "Psi4 1.11 repeated ωB97M-V's single points for 56 small molecules drawn at random, from its own first guess and with no search for the electronic state. Of 99 adiabatic ionisation energies and affinities, 88 agree within 0.02 eV (about 0.2% of an ionisation energy, or 1% of an affinity), and 9 differ by over 0.1 eV. In 8 of those Psi4's total energies are the higher, as they would be if it stopped in a higher state. The median difference is 0.3 meV. ", "doubts": ["Some of these results are doubtful; see the notes after them."], "ionisation": {"vertical_ionisation_energy": {"eV": {"ωB97M-V": 5.83, "PBE0-D3(BJ)": 5.83, "r²SCAN-D4": 5.8, "B2GP-PLYP-D3(BJ)": 5.83, "CCSD(T)": 6.01}, "agreement": "They agree on its sign, and span 0.21 eV (4% of ωB97M-V's).", "of_which_eV": {"spin–orbit": 0.0}}, "adiabatic_ionisation_energy": {"eV": {"ωB97M-V": 5.67, "PBE0-D3(BJ)": 5.6, "r²SCAN-D4": 5.6, "B2GP-PLYP-D3(BJ)": 5.56, "CCSD(T)": 5.7}, "agreement": "They agree on its sign, and span 0.14 eV (2% of ωB97M-V's).", "of_which_eV": {"zero-point": 0.01, "spin–orbit": 0.0}}, "the_ion's_relaxation_from_the_neutral's_structure_in_ωB97M-V_eV": -0.17, "the_orbital_that_is_emptied_in_ωB97M-V": {"percent_on": {"Zr 5s": 48, "Zr 4d": 44, "beyond the free atoms' filled and partly filled shells": 6}, "rms_radius_Å": 1.8, "note": "One of the two states is a broken-symmetry singlet, which can make this orbital too local.", "without_that_electron_it_is_a": "doublet"}}, "attachment": {"vertical_electron_affinity": {"eV": {"ωB97M-V": 0.3, "PBE0-D3(BJ)": 0.32, "r²SCAN-D4": 0.29, "B2GP-PLYP-D3(BJ)": 0.29, "CCSD(T)": 0.43}, "agreement": "They agree on its sign, and span 0.14 eV (47% of ωB97M-V's).", "of_which_eV": {"spin–orbit": 0.0}}, "adiabatic_electron_affinity": {"eV": {"ωB97M-V": 0.45, "PBE0-D3(BJ)": 0.43, "r²SCAN-D4": 0.38, "B2GP-PLYP-D3(BJ)": 0.44, "CCSD(T)": 0.56}, "agreement": "They agree on its sign, and span 0.18 eV (40% of ωB97M-V's).", "of_which_eV": {"zero-point": 0.06, "spin–orbit": 0.0}}, "anion's_vertical_detachment_energy": {"eV": {"ωB97M-V": 0.55, "PBE0-D3(BJ)": 0.4, "r²SCAN-D4": 0.34, "B2GP-PLYP-D3(BJ)": 0.46, "CCSD(T)": 0.66}, "agreement": "They agree on its sign, and span 0.32 eV (58% of ωB97M-V's).", "of_which_eV": {"spin–orbit": 0.0}}, "the_ion's_relaxation_from_the_neutral's_structure_in_ωB97M-V_eV": -0.09, "the_extra_electron's_orbital_in_the_relaxed_anion_in_ωB97M-V": {"percent_on": {"Zr 5s": 62, "Zr 4d": 21, "beyond the free atoms' filled and partly filled shells": 13}, "rms_radius_Å": 2.8, "without_that_electron_it_is_a": "triplet"}}, "breaking": {"a_threshold_is": "The least energy that an electron has to bring, for two parts at rest in their lowest forms. An ion can appear later than that, since no barrier or rate of breaking is calculated, and attachment happens only at the molecule's resonances, which aren't calculated either. A negative threshold means that the step gives out energy. To break a bond into neutrals or an ion pair, an electron usually has to excite the molecule first, which can take several eV more than the energy given. Only the breaks that are listed were calculated, and another, such as one within a ligand or the loss of H2 or HX, may need less.", "breaks": [{"parts": [{"species": "Zr(NMe2)", "name": "(dimethylamido)zirconium", "spins": {"Zr(NMe2)": "doublet", "Zr(NMe2)⁺": "triplet", "Zr(NMe2)⁻": "triplet"}, "in_ωB97M-V_eV": {"adiabatic ionisation energy, to Zr(NMe2)⁺ (rearranged)": 5.74, "adiabatic electron affinity": 0.42}, "notes": ["Zr(NMe2)⁺ has 1 new Zr–C contact at a bonding distance (2.59 Å) and 1 new Zr–H contact at a bonding distance (2.32 Å).", "In the search's def2-SVP, the lowest form with the neutral's bonds is a singlet 0.3 eV higher, which may not be a minimum."]}, {"species": "NH2", "name": "amino radical", "spins": {"NH2": "doublet", "NH2⁺": "triplet", "NH2⁻": "singlet"}, "in_ωB97M-V_eV": {"adiabatic ionisation energy": 11.11, "adiabatic electron affinity": 0.67}}], "thresholds": [{"bond dissociation energy at 0 K": "Zr(NH2)(NMe2) → Zr(NMe2) + NH2", "eV": {"ωB97M-V": 4.25, "PBE0-D3(BJ)": 4.33, "r²SCAN-D4": 4.31, "B2GP-PLYP-D3(BJ)": 4.25, "CCSD(T)": 4.2}, "agreement": "They agree on its sign, and span 0.13 eV (3% of ωB97M-V's).", "of_which_eV": {"zero-point": -0.14, "spin–orbit": -0.03}}, {"dissociative ionisation": "e⁻ + Zr(NH2)(NMe2) → Zr(NMe2)⁺ (rearranged) + NH2 + 2 e⁻", "eV": {"ωB97M-V": 9.99, "PBE0-D3(BJ)": 9.83, "r²SCAN-D4": 9.79, "B2GP-PLYP-D3(BJ)": 9.9, "CCSD(T)": 10.08}, "agreement": "They agree on its sign, and span 0.29 eV (3% of ωB97M-V's).", "of_which_eV": {"zero-point": -0.13, "spin–orbit": 0.0}, "dissociation_energy_of_Zr(NH2)(NMe2)⁺_into_these_in_ωB97M-V_eV": 4.33}, {"dissociative ionisation": "e⁻ + Zr(NH2)(NMe2) → Zr(NMe2) + NH2⁺ + 2 e⁻", "eV": {"ωB97M-V": 15.36, "PBE0-D3(BJ)": 15.42, "r²SCAN-D4": 15.39, "B2GP-PLYP-D3(BJ)": 15.33, "CCSD(T)": 15.33}, "agreement": "They agree on its sign, and span 0.09 eV (1% of ωB97M-V's).", "of_which_eV": {"zero-point": -0.2, "spin–orbit": -0.03}, "dissociation_energy_of_Zr(NH2)(NMe2)⁺_into_these_in_ωB97M-V_eV": 9.69}, {"dissociative attachment": "e⁻ + Zr(NH2)(NMe2) → Zr(NMe2)⁻ + NH2", "eV": {"ωB97M-V": 3.83, "PBE0-D3(BJ)": 3.77, "r²SCAN-D4": 3.72, "B2GP-PLYP-D3(BJ)": 3.92, "CCSD(T)": 3.79}, "agreement": "They agree on its sign, and span 0.20 eV (5% of ωB97M-V's).", "of_which_eV": {"zero-point": -0.18, "spin–orbit": 0.0}, "dissociation_energy_of_Zr(NH2)(NMe2)⁻_into_these_in_ωB97M-V_eV": 4.28}, {"dissociative attachment": "e⁻ + Zr(NH2)(NMe2) → Zr(NMe2) + NH2⁻", "eV": {"ωB97M-V": 3.58, "PBE0-D3(BJ)": 3.79, "r²SCAN-D4": 3.78, "B2GP-PLYP-D3(BJ)": 3.6, "CCSD(T)": 3.48}, "agreement": "They agree on its sign, and span 0.31 eV (9% of ωB97M-V's).", "of_which_eV": {"zero-point": -0.15, "spin–orbit": -0.03}, "dissociation_energy_of_Zr(NH2)(NMe2)⁻_into_these_in_ωB97M-V_eV": 4.03}, {"ion pair": "e⁻ + Zr(NH2)(NMe2) → Zr(NMe2)⁺ (rearranged) + NH2⁻ + e⁻", "eV": {"ωB97M-V": 9.32, "PBE0-D3(BJ)": 9.29, "r²SCAN-D4": 9.26, "B2GP-PLYP-D3(BJ)": 9.26, "CCSD(T)": 9.36}, "agreement": "They agree on its sign, and span 0.10 eV (1% of ωB97M-V's).", "of_which_eV": {"zero-point": -0.14, "spin–orbit": 0.0}}]}, {"parts": [{"species": "Zr(NH2)", "name": "amidozirconium", "spins": {"Zr(NH2)": "doublet", "Zr(NH2)⁺": "triplet", "Zr(NH2)⁻": "triplet"}, "in_ωB97M-V_eV": {"adiabatic ionisation energy": 6.07, "adiabatic electron affinity": 0.43}}, {"species": "NMe2", "name": "dimethylaminyl radical", "spins": {"NMe2": "doublet", "NMe2⁺": "singlet", "NMe2⁻": "singlet"}, "in_ωB97M-V_eV": {"adiabatic ionisation energy, to NMe2⁺ (rearranged)": 5.76, "adiabatic electron affinity": 0.47}, "notes": ["NMe2⁺ has 1 stretched or broken C–H bond (1.97 Å) and 1 new N–H contact at a bonding distance (1.02 Å).", "In the search's def2-SVP, the lowest form with the neutral's bonds is a triplet 3.2 eV higher, which may not be a minimum."]}], "thresholds": [{"bond dissociation energy at 0 K": "Zr(NH2)(NMe2) → Zr(NH2) + NMe2", "eV": {"ωB97M-V": 3.71, "PBE0-D3(BJ)": 3.83, "r²SCAN-D4": 3.78, "B2GP-PLYP-D3(BJ)": 3.86, "CCSD(T)": 3.8}, "agreement": "They agree on its sign, and span 0.15 eV (4% of ωB97M-V's).", "of_which_eV": {"zero-point": -0.13, "spin–orbit": -0.04}}, {"dissociative ionisation": "e⁻ + Zr(NH2)(NMe2) → Zr(NH2)⁺ + NMe2 + 2 e⁻", "eV": {"ωB97M-V": 9.78, "PBE0-D3(BJ)": 9.72, "r²SCAN-D4": 9.66, "B2GP-PLYP-D3(BJ)": 9.87, "CCSD(T)": 10.03}, "agreement": "They agree on its sign, and span 0.37 eV (4% of ωB97M-V's).", "of_which_eV": {"zero-point": -0.12, "spin–orbit": 0.0}, "dissociation_energy_of_Zr(NH2)(NMe2)⁺_into_these_in_ωB97M-V_eV": 4.11}, {"dissociative ionisation": "e⁻ + Zr(NH2)(NMe2) → Zr(NH2) + NMe2⁺ (rearranged) + 2 e⁻", "eV": {"ωB97M-V": 9.47, "PBE0-D3(BJ)": 9.72, "r²SCAN-D4": 9.77, "B2GP-PLYP-D3(BJ)": 9.59, "CCSD(T)": 9.53}, "agreement": "They agree on its sign, and span 0.30 eV (3% of ωB97M-V's).", "of_which_eV": {"zero-point": 0.02, "spin–orbit": -0.04}, "dissociation_energy_of_Zr(NH2)(NMe2)⁺_into_these_in_ωB97M-V_eV": 3.8}, {"dissociative attachment": "e⁻ + Zr(NH2)(NMe2) → Zr(NH2)⁻ + NMe2", "eV": {"ωB97M-V": 3.28, "PBE0-D3(BJ)": 3.25, "r²SCAN-D4": 3.2, "B2GP-PLYP-D3(BJ)": 3.47, "CCSD(T)": 3.35}, "agreement": "They agree on its sign, and span 0.27 eV (8% of ωB97M-V's).", "of_which_eV": {"zero-point": -0.16, "spin–orbit": 0.0}, "dissociation_energy_of_Zr(NH2)(NMe2)⁻_into_these_in_ωB97M-V_eV": 3.74}, {"dissociative attachment": "e⁻ + Zr(NH2)(NMe2) → Zr(NH2) + NMe2⁻", "eV": {"ωB97M-V": 3.24, "PBE0-D3(BJ)": 3.43, "r²SCAN-D4": 3.38, "B2GP-PLYP-D3(BJ)": 3.4, "CCSD(T)": 3.29}, "agreement": "They agree on its sign, and span 0.19 eV (6% of ωB97M-V's).", "of_which_eV": {"zero-point": -0.21, "spin–orbit": -0.04}, "dissociation_energy_of_Zr(NH2)(NMe2)⁻_into_these_in_ωB97M-V_eV": 3.7}, {"ion pair": "e⁻ + Zr(NH2)(NMe2) → Zr(NH2)⁻ + NMe2⁺ (rearranged) + e⁻", "eV": {"ωB97M-V": 9.04, "PBE0-D3(BJ)": 9.14, "r²SCAN-D4": 9.19, "B2GP-PLYP-D3(BJ)": 9.2, "CCSD(T)": 9.08}, "agreement": "They agree on its sign, and span 0.16 eV (2% of ωB97M-V's).", "of_which_eV": {"zero-point": -0.01, "spin–orbit": 0.0}}]}], "notes": ["In ωB97M-V the lowest dissociative ionisation here is e⁻ + Zr(NH2)(NMe2) → Zr(NH2) + NMe2⁺ (rearranged) + 2 e⁻, at 9.47 eV. Another is lower in r²SCAN-D4.", "Of the thresholds given, the lowest whose ion keeps its own bonds is e⁻ + Zr(NH2)(NMe2) → Zr(NH2)⁺ + NMe2 + 2 e⁻, at 9.78 eV.", "In ωB97M-V the lowest dissociative attachment here is e⁻ + Zr(NH2)(NMe2) → Zr(NH2) + NMe2⁻, at 3.24 eV. Another is lower in PBE0-D3(BJ) and r²SCAN-D4."]}, "structures": [{"species": "Zr(NH2)(NMe2)", "spin": "singlet", "⟨S²⟩_in_ωB97M-V": 0.56, "spins_relaxed": ["singlet", "triplet"], "electronic_energies_of_other_low_spins_over_this_one_eV": {"triplet": {"ωB97M-V": 0.11, "PBE0-D3(BJ)": -0.02, "r²SCAN-D4": -0.04, "B2GP-PLYP-D3(BJ)": 0.03}}, "starts_relaxed": {"by the learned potential": 66, "by DFT": 2}, "in_ωB97X-D3(BJ)": {"parts": [{"part": "Zr", "count": 1, "Hirshfeld_charge_e": 0.31, "Hirshfeld_spin": 0.04}, {"part": "NH2", "count": 1, "distances_Å": {"Zr–N": 2.02}, "Hirshfeld_charge_e": -0.19, "Hirshfeld_spin": -0.01}, {"part": "NMe2", "count": 1, "distances_Å": {"Zr–N": 2.006}, "Hirshfeld_charge_e": -0.12, "Hirshfeld_spin": -0.03}], "angles_degrees": {"N–Zr–N": [125]}, "zero_point_energy_eV": 2.884, "atoms_Å": "Zr 0.000 0.000 0.000; N 1.681 -1.005 -0.492; H 1.997 -1.791 0.072; H 2.337 -0.887 -1.253; C -0.337 2.269 -2.222; N -0.742 1.550 -1.034; C -1.973 2.054 -0.441; H -1.104 2.203 -3.018; H 0.599 1.847 -2.619; H -0.163 3.342 -2.010; H -2.243 1.465 0.462; H -2.830 1.981 -1.136; H -1.875 3.106 -0.114"}}, {"species": "Zr(NH2)(NMe2)⁺", "spin": "doublet", "⟨S²⟩_in_ωB97M-V": 0.75, "starts_relaxed": {"by the learned potential": 24, "by DFT": 2}, "in_ωB97X-D3(BJ)": {"parts": [{"part": "Zr", "count": 1, "Hirshfeld_charge_e": 0.92, "Hirshfeld_spin": 0.95}, {"part": "NH2", "count": 1, "distances_Å": {"Zr–N": 1.973}, "Hirshfeld_charge_e": -0.05, "Hirshfeld_spin": 0.02}, {"part": "NMe2", "count": 1, "distances_Å": {"Zr–N": 1.934}, "Hirshfeld_charge_e": 0.13, "Hirshfeld_spin": 0.03}], "angles_degrees": {"N–Zr–N": [109]}, "zero_point_energy_eV": 2.894, "atoms_Å": "Zr 0.000 0.000 0.000; N 1.801 -0.426 -0.682; H 2.575 -0.752 -0.106; H 2.156 -0.281 -1.622; C -0.480 2.224 -2.227; N -0.703 1.514 -0.975; C -1.747 2.072 -0.113; H -1.401 2.236 -2.833; H 0.313 1.727 -2.802; H -0.173 3.265 -2.030; H -1.838 1.482 0.832; H -2.735 2.045 -0.601; H -1.517 3.103 0.200"}}, {"species": "Zr(NH2)(NMe2)⁻", "spin": "doublet", "⟨S²⟩_in_ωB97M-V": 0.77, "spins_relaxed": ["doublet", "quartet"], "starts_relaxed": {"by the learned potential": 48, "by DFT": 4}, "in_ωB97X-D3(BJ)": {"parts": [{"part": "Zr", "count": 1, "Hirshfeld_charge_e": -0.27, "Hirshfeld_spin": 0.98}, {"part": "NH2", "count": 1, "distances_Å": {"Zr–N": 2.065}, "Hirshfeld_charge_e": -0.33, "Hirshfeld_spin": 0.0}, {"part": "NMe2", "count": 1, "distances_Å": {"Zr–N": 2.074}, "Hirshfeld_charge_e": -0.4, "Hirshfeld_spin": 0.01}], "angles_degrees": {"N–Zr–N": [133]}, "zero_point_energy_eV": 2.821, "atoms_Å": "Zr 0.000 0.000 0.000; N 1.837 -0.854 -0.397; H 1.971 -1.785 0.001; H 2.678 -0.599 -0.895; C -0.421 2.951 -1.259; N -0.868 1.815 -0.504; C -2.208 1.971 0.011; H -1.065 3.153 -2.145; H 0.605 2.781 -1.628; H -0.407 3.885 -0.652; H -2.508 1.070 0.584; H -2.964 2.102 -0.794; H -2.303 2.836 0.704"}}], "notes_on_the_results": {"doubts": ["The methods disagree on the spin of Zr(NH2)(NMe2): the triplet is lower in PBE0-D3(BJ) and r²SCAN-D4, by up to 0.04 eV. The relaxed Zr(NH2)(NMe2) is taken as the singlet in every method.", "In ωB97M-V, Zr(NH2)(NMe2) is a mixture of spins (⟨S²⟩ is 0.56, against 0.00 for a pure singlet), and no energy is corrected for that.", "In the reference determinant of B2GP-PLYP-D3(BJ), Zr(NH2)(NMe2)⁻ is a mixture of spins (⟨S²⟩ is 0.98, against 0.75 for a pure doublet), which makes B2GP-PLYP-D3(BJ) less sure.", "The methods disagree on the spin of Zr(NMe2): the quartet is lower in r²SCAN-D4, by up to 0.06 eV. The relaxed Zr(NMe2) is taken as the doublet in every method.", "In the reference determinant of B2GP-PLYP-D3(BJ), Zr(NMe2)⁻ is a mixture of spins (⟨S²⟩ is 2.20, against 2.00 for a pure triplet), which makes B2GP-PLYP-D3(BJ) less sure.", "The methods disagree on the spin of Zr(NH2): the quartet is lower in PBE0-D3(BJ) and r²SCAN-D4, by up to 0.06 eV. The relaxed Zr(NH2) is taken as the doublet in every method.", "In the reference determinant of B2GP-PLYP-D3(BJ), Zr(NH2) is a mixture of spins (⟨S²⟩ is 0.93, against 0.75 for a pure doublet), which makes B2GP-PLYP-D3(BJ) less sure.", "In the reference determinant of B2GP-PLYP-D3(BJ), Zr(NH2)⁻ is a mixture of spins (⟨S²⟩ is 2.16, against 2.00 for a pure triplet), which makes B2GP-PLYP-D3(BJ) less sure.", "The lowest state of Zr(NH2)(NMe2)⁺ at the neutral's structure differs from the neutral's by more than one electron's orbital, so a spectrum's first strong band may be another's.", "In the reference determinant of B2GP-PLYP-D3(BJ), Zr(NH2)(NMe2)⁻ at the neutral's structure is a mixture of spins (⟨S²⟩ is 1.04, against 0.75 for a pure doublet), which makes B2GP-PLYP-D3(BJ) less sure."]}, "run_times": ["search over shapes, conformers and spins, with the learned potential OrbMol-v2, 2 runs (4 to 13 atoms): 12 to 55 s each on 4 vCPUs (AMD EPYC).", "ωB97X-D3(BJ) relaxations of a neutral species, with its vibrations, and its single points in four functionals and with spin–orbit coupling, and its ions at that structure, its Hartree–Fock orbitals and its dipole in small fields, in PySCF (13 atoms): 971 s on 8 vCPUs (AMD EPYC).", "CCSD(T) in a quadruple-zeta basis, in PySCF, 6 runs (13 atoms): 1,192 to 5,142 s each on 16 vCPUs (AMD EPYC, Intel Xeon).", "search over the ions' shapes, conformers and spins, with the learned potential OrbMol-v2, 5 runs (3 to 13 atoms): 16 to 78 s each on 4 vCPUs (AMD EPYC).", "ωB97X-D3(BJ) relaxations of a cation, with its vibrations, and its single points in four functionals and with spin–orbit coupling, in PySCF (13 atoms): 519 s on 8 vCPUs (AMD EPYC).", "ωB97X-D3(BJ) relaxations of an anion, with its vibrations, and its single points in four functionals and with spin–orbit coupling, in PySCF (13 atoms): 1,024 s on 8 vCPUs (AMD EPYC).", "ωB97X-D3(BJ) relaxations of a neutral species, with its vibrations, and its single points in four functionals and with spin–orbit coupling, and its ions at that structure, its Hartree–Fock orbitals and its dipole in small fields, in PySCF, 4 runs (3 to 10 atoms): 36 to 2,274 s each on 4 vCPUs (AMD EPYC).", "CCSD(T) in a quadruple-zeta basis, in PySCF, 6 runs (10 atoms): 379 to 1,336 s each on 8 vCPUs (AMD EPYC, Intel Xeon).", "ωB97X-D3(BJ) relaxations of a cation, with its vibrations, and its single points in four functionals and with spin–orbit coupling, in PySCF, 4 runs (3 to 10 atoms): 22 to 1,195 s each on 4 vCPUs (AMD EPYC, Intel Xeon).", "ωB97X-D3(BJ) relaxations of an anion, with its vibrations, and its single points in four functionals and with spin–orbit coupling, in PySCF, 4 runs (3 to 10 atoms): 26 to 1,957 s each on 4 vCPUs (AMD EPYC).", "CCSD(T) in a quadruple-zeta basis, in PySCF, 9 runs (3 to 9 atoms): 9 to 284 s each on 4 vCPUs (AMD EPYC, Intel Xeon).", "a repeat of two charges' ωB97M-V single points, for the orbital between them, in PySCF, 2 runs (13 atoms): 145 to 147 s each on 8 vCPUs (Intel Xeon)."]}